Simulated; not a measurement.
{"formula": "CeAuSiH", "space_group": "P-3m1", "property": "electric field gradients and quadrupole couplings", "method": {"name": "r²SCAN", "program": "dft", "known_error": "These runs use the DFT code's usual PAW data, as the ground state did."}, "notes": ["The gradients are for atoms at rest. Vzz is the tensor's principal value of largest size. A coupling is the size of eQVzz/h, for the isotope's tabulated quadrupole moment Q (Stone, IAEA, INDC(NDS)-0833, 2021). A site's number counts its element's sites in the structure's order.", "Spin–orbit coupling is left out, which can move the gradients at and beside Ce and Au. In our tests it moved some heavy elements' by next to nothing, and Bi's in Bi₂Se₃ by over half.", "The gradients are those of the magnetic state, whose order, uneven filling of the orbitals or slight distortion can give a site a gradient or an asymmetry that the structure's symmetry forbids. Where it makes a site's atoms differ, the largest is given. An NQR line leaves out the hyperfine field of that order, which would split it.", "Our tests had no ²H.", "The remaining notes are on the crystal's structure and ground state.", "r²SCAN leaves the 4f electron of trivalent Ce at the Fermi level, which can make an insulator a metal. A partly filled 4f shell has several states in r²SCAN, and a calculation can end in one that is up to 0.1 eV per atom above the lowest.", "r²SCAN can give a metal moments that are too large, or that the real one lacks, and can choose the wrong order."], "caution": "Some of these results are doubtful; see the notes after them.", "structure": {"cell": {"a": 4.316, "c": 8.398}, "sites": [["Ce", "1a", 0, 0, 0], ["Ce", "1b", 0, 0, 0.5], ["Au", "2d", "1/3", "2/3", 0.2652], ["Si", "2d", "1/3", "2/3", 0.7501], ["H", "2d", "1/3", "2/3", -0.0503]], "relaxed_in": "r²SCAN", "starting_structure": "a calculated one, made by putting other elements into a structure from the Materials Project or the Crystallography Open Database and relaxing it with the learned potential PET-OMat"}, "values": {"sites": {"Ce1": {"Vzz_1e21_V_per_m2": null}, "Ce2": {"Vzz_1e21_V_per_m2": null}, "Au": {"Vzz_1e21_V_per_m2": 32.7, "asymmetry": 0.01, "Vzz_axis": "along c (towards a neighbouring H)", "isotope": "197Au", "quadrupole_coupling_size_MHz": 432, "highest_NQR_line_MHz": 216}, "Si": {"Vzz_1e21_V_per_m2": 3.17, "asymmetry": 0.03}, "H": {"Vzz_1e21_V_per_m2": 0.36, "asymmetry": 0.01, "isotope": "2H", "quadrupole_coupling_size_MHz": 0.025, "highest_NQR_line_MHz": 0.019}}}, "ground_state": {"method": "r²SCAN", "program": "dft", "energy_above_hull_meV_per_atom": 0, "magnetic_order": "antiferromagnetic", "kind_of_order_is_decided_in_this_method": false}, "notes_on_the_results": {"notes": ["In 10²¹ V/m², Vzz comes out as −4.72 (asymmetry 0.29) at Ce1 and +0.66 (asymmetry 0.53) at Ce2. That isn't given as a value, since the f shell may be partly filled, and this calculation can't be relied on for which of its orbitals are filled.", "The gradient at Au is less sure than the known error says. Those of linear gold(I) were 11 to 38% too small, and those of square-planar gold(III) up to 1.9 mm/s off, most of all where the measured one is near zero.", "At Si and H, a coarser mesh of k-points may change the gradient by up to a quarter, or by 0.04 × 10²¹ V/m² where it is small.", "The remaining notes are on the crystal's structure and ground state.", "The magnetic order is undecided, since the lowest states are too close to rank with confidence."]}, "run_times": {"this_property": ["r²SCAN single point with electric field gradients (16 atoms, 720 k-points, spin-polarised): 4.8 min on 16 vCPUs (Intel Xeon).", "r²SCAN single point with electric field gradients on a coarser k-mesh as a check (16 atoms, 320 k-points, spin-polarised): 92 s on 16 vCPUs (Intel Xeon).", "Together these used 1.7 vCPU-hours."]}}